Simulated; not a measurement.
{"formula": "La2AuGa3", "space_group": "Fmmm", "property": "Mössbauer parameters", "of": {"nucleus": "197Au"}, "method": {"name": "r²SCAN", "program": "dft", "known_error": "Those of linear gold(I) were 11 to 38% too small, and those of square-planar gold(III) up to 1.9 mm/s off, most of all where the measured one is near zero."}, "notes": ["Spin–orbit coupling is left out, which can move the gradients at and beside Au. In our tests it moved some heavy elements' by next to nothing, and Bi's in Bi₂Se₃ by over half.", "The line was fitted to shifts from −1.47 to +2.45 mm/s, so one outside that range may be further off."], "structure": {"cell": {"a": 8.478, "b": 8.876, "c": 15.341}, "sites": [["La", "8f", 0.25, 0.25, 0.25], ["La", "8g", 0.2375, 0, 0], ["Au", "8i", 0, 0, 0.168], ["Ga", "8i", 0, 0, 0.3378], ["Ga", "16m", 0, 0.2424, 0.4185]], "relaxed_in": "r²SCAN", "starting_structure": "a calculated one from the Alexandria database"}, "values": {"sites": {"Au": {"isomer_shift_mm_per_s": null, "quadrupole_splitting_mm_per_s": 5.37, "Vzz_1e21_V_per_m2": 50.6, "asymmetry": 0.02, "Vzz_axis": "along a"}}}, "ground_state": {"method": "r²SCAN", "program": "dft", "energy_above_hull_meV_per_atom": 37, "magnetic_order": "none"}, "notes_on_the_results": {"notes": ["The parameters are for atoms at rest. Velocities are for the γ ray of 77.3 keV. The splitting has the sign of eQVzz, for the ground level's tabulated quadrupole moment Q of +547 mb (Stone, IAEA, INDC(NDS)-0833, 2021).", "At Au the isomer shift comes out as +4.85 mm/s.", "By Löwdin's projections in the DFT code, Au's d orbitals hold 9.55 electrons, and dxy + dx²−y² − (dxz + dyz)/2 − dz² is −0.05, with z along the axis of Vzz. These counts move charge from anions to cations, so they compare only between sites with like neighbours, and to about 0.03 electron. A positive imbalance makes Vzz more positive, but uneven p orbitals, which aren't counted, often outweigh it.", "The isomer shift is against a source in Pt, from the density at the nucleus by a straight line that is fitted to the measured shifts of 12 sites. It misses those by nearly a fifth of their range, so the shift isn't given as a value."]}, "run_times": {"this_property": ["r²SCAN single point with electric field gradients (12 atoms, 720 k-points): 44 s on 4 vCPUs (Intel Xeon).", "r²SCAN single point with electric field gradients on a coarser k-mesh as a check (12 atoms, 360 k-points): 86 s on 4 vCPUs (Intel Xeon).", "r²SCAN single point (12 atoms, 360 k-points): 15 s on 16 vCPUs (AMD EPYC).", "Together these used 13 vCPU-minutes."]}}